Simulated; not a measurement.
{"formula": "C6H7AuN4", "space_group": "P-1", "property": "relaxed structure and formation energy", "method": {"name": "r²SCAN+rVV10", "program": "dft", "known_error": "On molecular and organic crystals with hydrogen in our tests, none with a Hubbard U, it put 14 formation energies 0.1 eV per atom below their measured enthalpies, and made volumes 5% too small, on average. Its competing phases and elements may have used any of our builds. Put on one zero, their energies agreed within 0.13 meV per atom in nine of ten, but about one magnetic run in fifty ended in another state."}, "notes": ["The values with spin–orbit coupling rest on a further run, with no atom moved. All the others leave it out.", "The hull is built from a list of measured and predicted phases of these elements, in the same method. Most of those were relaxed by a learned potential and then loosely by DFT, which in a few left the potential's cell as it was.", "In our tests the cohesive energies of 22 transition metals missed by 0.4 eV per atom on average, and a compound carries its elements' errors in proportion.", "The formation energy leaves out zero-point energy, which matters with so much hydrogen, and in our tests those of compounds rich in N–H bonds lay 0.06 to 0.19 eV per atom below their measured enthalpies.", "The cohesive energy is relative to free atoms, and not to free molecules.", "An organic compound can lie far above the hull and still keep, since its bonds change only over high barriers.", "The groups are judged by their atoms' distances, and leave out bonds to metals.", "A label such as C1 counts that element's sites, in the structure's order.", "The formation energy is relative to fcc Au, graphite, N₂ molecules and H₂ molecules.", "Our list of phases has no other structure of this formula, so none was compared.", "In a crystal of molecules, the gap in r²SCAN+rVV10 was typically 35 to 45% narrower than by G₀W₀ in our tests."], "values": {"formation_energy_eV_per_atom": 0.044, "energy_above_hull_meV_per_atom": 246, "cohesive_energy_eV_per_atom": 4.71, "band_gap_eV": 3.88, "gap_is_direct": false, "least_direct_gap_eV": 3.92, "density_g_per_cm3": 2.8, "volume_Å3_per_atom": 10.96, "magnetic_order": "none", "formation_energy_with_spin_orbit_eV_per_atom": 0.045, "band_gap_with_spin_orbit_eV": 3.78, "least_direct_gap_with_spin_orbit_eV": 3.86, "covalent_groups_of_non_metals_per_formula_unit": {"CN": 2, "C4H7N2": 1}, "dimensions_of_bonding": 0, "is_polar": false, "nearest_neighbours_Å": {"N–H": 1.04, "C–H": 1.07, "C–N": 1.16, "Au–C": 1.97}, "neighbours": {"Au": "2 C at 1.97 and 1.98 Å (176° apart)", "C1 and C6": "1 N at 1.16 Å and 1 Au at 1.97 to 1.98 Å (N–C–Au 177 to 178°)", "C2": "3 H at 1.09 Å and 1 N at 1.46 Å", "C3 and C4": "1 H at 1.07 to 1.08 Å, 1 C at 1.36 Å and 1 N at 1.37 to 1.38 Å (C–C–N 107°)", "C5": "1 H at 1.08 Å and 2 N at 1.33 Å (N–C–N 108°)", "N1 and N3": "1 C at 1.16 Å", "N2": "3 C (1 at 1.33, 1 at 1.38 and 1 at 1.46 Å)", "N4": "1 H at 1.04 Å and 2 C at 1.33 and 1.37 Å (C–N–C 109°)", "H1, H2, H3, H4, H5 and H7": "1 C at 1.07 to 1.09 Å", "H6": "1 N at 1.04 Å, facing 1 N at 1.75 Å (N–H···N 174°)"}, "shortest_distances_of_other_pairs_Å": {"Au–Au": 3.35}, "lowest_mixture_of_other_formulas": [{"formula": "C3H6N6", "space_group": "P2_1/c", "share_of_atoms": 0.347, "formation_energy_eV_per_atom": -0.23}, {"formula": "NH3", "space_group": "P2_13", "share_of_atoms": 0.333, "formation_energy_eV_per_atom": -0.365, "structure_is_from": "the Materials Project"}, {"formula": "C", "share_of_atoms": 0.264}, {"formula": "Au", "share_of_atoms": 0.056}], "energy_above_that_mixture_meV_per_atom": 246}, "measured": ["Measured at 295 K: a = 6.915 Å, b = 7.014 Å, c = 10.590 Å, α = 100.18°, β = 97.31° and γ = 117.66° (Yoshida et al., Journal of Materials Chemistry, 2006; COD 7203182). The relaxed volume is 9.2% smaller. In the measured cell, the relaxed fractional coordinates put every atom but H within 0.16 Å of its measured place, and every H within 0.52 Å. A measured place of H is often rough, above all where it was found with X-rays, which hardly see H and put it too near the atom that it is bonded to. One C atom's nearest N in the measured crystal lies at 1.14 Å, and in the relaxed one those two lie 1.16 Å apart. Either the calculation or the measurement may be at fault, since published coordinates are often much less sure than the cell.", "Measured: volume 12.07 Å³/atom (295 K, diffraction)."], "structure": {"cell": {"a": 6.76, "b": 6.616, "c": 10.153, "alpha": 100.02, "beta": 95.42, "gamma": 115.97}, "sites": [["Au", "2i", 0.229, 0.0844, 0.4301], ["C", "2i", 0.0021, 0.9247, 0.2606], ["C", "2i", 0.1738, 0.6275, 0.6542], ["C", "2i", 0.1508, 0.6987, 0.9027], ["C", "2i", 0.2874, 0.7341, 0.0209], ["C", "2i", 0.4591, 0.695, 0.8517], ["C", "2i", 0.4734, 0.2572, 0.5915], ["N", "2i", 0.1271, 0.1652, 0.8414], ["N", "2i", 0.2615, 0.6752, 0.7988], ["N", "2i", 0.3768, 0.6346, 0.3172], ["N", "2i", 0.4773, 0.7308, 0.9862], ["H", "2i", -0.0139, 0.6855, 0.8826], ["H", "2i", -0.0076, 0.5233, 0.6369], ["H", "2i", 0.2154, 0.7896, 0.6237], ["H", "2i", 0.2478, 0.5331, 0.5965], ["H", "2i", 0.2653, 0.757, 0.1251], ["H", "2i", 0.3807, 0.2398, 0.9472], ["H", "2i", 0.4218, 0.3239, 0.2062]], "relaxed_in": "r²SCAN+rVV10", "before_relaxation": {"source": "a measured one from the Crystallography Open Database", "space_group": "P-1", "cell": {"a": 6.915, "b": 7.014, "c": 10.59, "alpha": 100.18, "beta": 97.31, "gamma": 117.66}, "sites": [["Au", "2i", 0.2395, 0.0912, 0.4319], ["C", "2i", 0.02, 0.936, 0.261], ["C", "2i", 0.164, 0.615, 0.656], ["C", "2i", 0.165, 0.694, 0.9025], ["C", "2i", 0.302, 0.732, 0.016], ["C", "2i", 0.46, 0.692, 0.854], ["C", "2i", 0.47, 0.26, 0.601], ["N", "2i", 0.104, 0.151, 0.843], ["N", "2i", 0.269, 0.672, 0.8014], ["N", "2i", 0.389, 0.637, 0.3057], ["N", "2i", 0.488, 0.731, 0.982], ["H", "2i", 0.0139, 0.6831, 0.8924], ["H", "2i", 0.0151, 0.4749, 0.6313], ["H", "2i", 0.1435, 0.7402, 0.637], ["H", "2i", 0.2657, 0.593, 0.6029], ["H", "2i", 0.2761, 0.7552, 0.1063], ["H", "2i", 0.377, 0.243, 0.9543], ["H", "2i", 0.4312, 0.3216, 0.1954]]}}, "notes_on_the_results": {"notes": ["DFT reaches this structure both by itself and after a learned potential has taken the relaxation's first steps. No distortion of lower symmetry was looked for, except any that an order of spins or orbitals brings, so the crystal may be unstable against one.", "Its volume ends 9% smaller than in the measured structure from which it began. The calculation leaves out thermal and zero-point expansion.", "The strongest bonds, judged by their lengths, form separate C₄H₇N₂ and AuC₂N₂ groups, and the shortest contact between those is N–H at 1.75 Å. Between atoms other than H it is N–N at 2.79 Å.", "No moments survive from a start with parallel spins.", "The band gap is indirect, from the zone-boundary point k = (0, 0.5, −0.5) to the zone-boundary point k = (0.5, 0, 0). The least direct gap lies at the zone-boundary point k = (0.5, 0, 0). Here k is in the reciprocal axes of the conventional cell."]}, "run_times": {"relaxation_and_ground_state": ["The learned potential PET-MAD, first guess at the structure, which DFT may not use (36 atoms): 19 s on 4 vCPUs (AMD EPYC).", "r²SCAN+rVV10 single point, 3 runs (36 atoms): from 6 s (18 k-points) to 14 s (32 k-points, spin-polarised) on 16 vCPUs (AMD EPYC), summing to 32 s.", "r²SCAN+rVV10 relaxation, 5 runs (36 atoms): from 10 s (32 k-points, 2 steps) to 22 s (24 k-points, 14 steps) on 16 vCPUs (AMD EPYC), summing to 81 s.", "r²SCAN+rVV10 single point with band energies, 2 runs (36 atoms, 32 k-points): 10 s (bands at 14 k-points) and 14 s (bands at 77 k-points) on 16 vCPUs (AMD EPYC).", "r²SCAN+rVV10+SOC single point with band energies (36 atoms, 18 k-points, bands at 14 k-points): 17 s on 16 vCPUs (AMD EPYC).", "Together these used 42 vCPU-minutes."]}}